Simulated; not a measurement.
{"formula": "SrGd2O4", "space_group": "Pnma", "property": "dielectric response", "method": {"name": "PBEsol perturbation theory, at 0 K, in its magnetic order", "program": "dft", "known_error": "In our tests of PBEsol on magnetic insulators, nearly all with a U, the electronic permittivity was typically 17% above the measured one (17 crystals, whose mean errors ran from 5 to 40%), and the static one typically 15% off, mostly too high, and at worst by about 43% (19, many measured at room temperature)."}, "notes": ["The indices and the reflectance, at normal incidence, hold well below the gap and above the vibrations, and the polarisability is by Clausius and Mossotti's relation. A single permittivity is a mean over directions, and the single index and the reflectance follow from the mean electronic permittivity. The principal indices are listed lowest first, and the birefringence is their spread.", "Tensors have x along a and y in the plane of a and b, and a Born tensor is that of the atom at its site's listed position, with a row for each direction of the field. An element's sites are numbered in the structure's order.", "The listed frequencies are harmonic, at Γ and transverse, with each degenerate set given once. Stability away from Γ wasn't calculated.", "The remaining notes are on the crystal's structure and ground state.", "The gap in r²SCAN is typically 20 to 30% too narrow, by our tests.", "r²SCAN can choose the wrong magnetic order, or give one to a crystal that really has none."], "structure": {"cell": {"a": 10.131, "b": 3.47, "c": 12.054}, "sites": [["Sr", "4c", 0.2508, 0.25, 0.1487], ["Gd", "4c", 0.4176, 0.25, 0.3888], ["Gd", "4c", 0.4255, 0.25, 0.8875], ["O", "4c", 0.009, 0.25, 0.2841], ["O", "4c", 0.1302, 0.25, 0.5185], ["O", "4c", 0.2146, 0.25, 0.8195], ["O", "4c", 0.4273, 0.25, 0.5794]], "relaxed_in": "r²SCAN", "starting_structure": "a measured one from the Crystallography Open Database"}, "values": {"static_permittivity": 24.2, "electronic_permittivity": 4.61, "ionic_permittivity": 19.6, "refractive_index": 2.15, "principal_refractive_indices": [2.112, 2.147, 2.181], "birefringence": 0.068, "reflectance_below_the_gap": 0.133, "electronic_polarisability_Å3_per_formula_unit": 13.5, "static_permittivity_tensor": [[29.4, 0, 0], [0, 22.8, 0], [0, 0, 20.4]], "electronic_permittivity_tensor": [[4.46, 0, 0], [0, 4.75, 0], [0, 0, 4.61]], "born_charges_e": [{"site": "Sr", "mean": 2.54, "tensor": [[2.66, 0, -0.05], [0, 2.42, 0], [-0.01, 0, 2.54]]}, {"site": "Gd1", "mean": 3.93, "tensor": [[3.52, 0, 0.24], [0, 4.11, 0], [0.1, 0, 4.17]]}, {"site": "Gd2", "mean": 3.87, "tensor": [[3.59, 0, 0.24], [0, 4.4, 0], [0.1, 0, 3.63]]}, {"site": "O1", "mean": -2.64, "tensor": [[-1.97, 0, -0.54], [0, -2.77, 0], [-0.7, 0, -3.19]]}, {"site": "O2", "mean": -2.53, "tensor": [[-2.41, 0, 0.01], [0, -2.65, 0], [0.07, 0, -2.54]]}, {"site": "O3", "mean": -2.61, "tensor": [[-3.02, 0, 0.03], [0, -2.74, 0], [0.06, 0, -2.08]]}, {"site": "O4", "mean": -2.55, "tensor": [[-2.37, 0, -0.09], [0, -2.75, 0], [-0.17, 0, -2.52]]}], "infrared_active_frequencies_cm-1": [53, 70, 74, 90, 95, 98, 118, 125, 140, 157, 171, 177, 189, 206, 232, 252, 254, 261, 263, 271, 316, 326, 337, 388, 409, 409, 438, 444, 505, 515, 564, 571], "permittivity_that_each_adds": [2.83, 0.11, 0.02, 0.0, 0.07, 0.0, 0.61, 1.5, 0.79, 0.75, 0.01, 0.0, 0.0, 0.18, 5.47, 2.21, 0.25, 2.57, 0.92, 0.49, 0.03, 0.01, 0.0, 0.25, 0.17, 0.29, 0.0, 0.01, 0.0, 0.01, 0.0, 0.03], "other_optical_frequencies_cm-1": [57, 57, 70, 72, 77, 80, 85, 85, 85, 97, 99, 107, 108, 117, 135, 138, 154, 157, 171, 183, 187, 190, 220, 238, 252, 259, 268, 268, 278, 283, 284, 305, 312, 322, 337, 339, 354, 356, 384, 398, 402, 407, 407, 408, 449, 449, 526, 578, 590], "highest_polar_longitudinal_frequency_cm-1": 595}, "ground_state": {"method": "r²SCAN", "program": "dft", "energy_above_hull_meV_per_atom": 0, "magnetic_order": "antiferromagnetic"}, "notes_on_the_results": {"notes": ["Perturbation theory here doesn't take r²SCAN with spin, so the crystal was relaxed again in PBEsol. These results are for that crystal, and the structure that is given is the one from which it began. The new cell is 2.6% smaller, and its gap on the k-mesh is 3.25 eV.", "Of the 19.6 that the ions add to the mean permittivity, 5.47 comes from the vibration at 232 cm⁻¹ (kinetic energy 88% O and 10% Gd), 2.83 from that at 53 cm⁻¹ (69% Gd and 26% O) and 2.57 from that at 261 cm⁻¹ (80% O and 20% Gd). The polar vibrations' mean frequency, weighted by what each adds and taken over inverse squares, is 115 cm⁻¹.", "The lowest optical vibration's kinetic energy is 69% Gd and 26% O, and the highest one's 96% O.", "The structure's symmetry forbids piezoelectricity."]}, "run_times": {"this_property": ["PBEsol single point (28 atoms, 24 k-points, spin-polarised): 39 s on 4 vCPUs (AMD EPYC).", "PBEsol single point (28 atoms, 96 k-points, spin-polarised): 86 s on 16 vCPUs (AMD EPYC).", "PBEsol relaxation (28 atoms, 24 k-points, spin-polarised, 8 steps): 3.1 min on 16 vCPUs (Intel Xeon).", "PBEsol single point with band energies, 3 runs (28 atoms, 96 k-points, spin-polarised): from 1.8 min (bands at 4 k-points) to 3.0 min (bands at 66 k-points) on 16 vCPUs, summing to 7.0 min.", "PBEsol DFPT Γ-point phonons, permittivity and Born charges with their ground state (28 atoms, 24 k-points, 128-point k-mesh for the field's response in a reduced basis, spin-polarised): 1.7 h on 16 vCPUs (Intel Xeon).", "Together these used 30 vCPU-hours."]}}